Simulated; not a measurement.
{"formula": "BiCuSnS4", "space_group": "Imma", "property": "Seebeck coefficient against doping and temperature", "of": {"carriers": "electrons"}, "method": {"name": "Boltzmann equation at a constant relaxation time, on HSE06's bands with spin–orbit coupling, as our own script fitted them to its levels and r²SCAN's", "program": "The DFT code and BoltzTraP2 26.3.1", "known_error": "In our tests on five undoped semimetals at 300 K, it had the wrong sign in two, and missed the measured coefficients by 8 to 79 μV/K, while it gave another, Fe₂VAl, a false gap of about 1 eV. In later tests with the DFT code on ScAs and WSi₂, whose bands overlap by over 1 eV, it had the right signs, and missed their small coefficients by up to 7 μV/K. In our tests on 16 doped crystals with gaps under 1 eV in r²SCAN, it missed 66 measured coefficients by 20 μV/K in the median, and nine in ten by under 70."}, "notes": ["BoltzTraP2 interpolated the bands from 366 k-points that symmetry leaves distinct, and misses further points near the edges by about 1 meV.", "The undoped values hang on the gap, and the coefficient above all on the assumption that electrons and holes have the same relaxation time. At 300 K they hold only for a perfect crystal, since a real one's defects can outnumber so few carriers.", "Each mass is that of one parabolic band with as many electrons and the same conductivity or Seebeck coefficient. Those are of the electrons alone, and count the undoped crystal's own among them.", "The values without an axis are for grains of all orientations side by side.", "While one sign of carrier conducts, the coefficient depends on how the relaxation time changes with energy, and not on its length. The second set of values has scattering in proportion to the density of states, which in doped crystals missed measurements by more, nearly always falling short, and sometimes had the wrong sign.", "Doping only moves the Fermi level in the static crystal's bands, which is crude at 10²¹ per cm³. Phonon drag and polarons are left out, and whether the crystal can be so doped or so heated isn't calculated.", "The remaining notes are on the crystal's structure and ground state.", "r²SCAN puts Cu's and Ag's filled d levels too high, so such a compound's gap is typically 0.6 to 1.1 eV too narrow, and can close."], "caution": "Some of these results are doubtful; see the notes after them.", "values": {"net_doping_per_cm3": [1e+18, 1e+19, 1e+20, 1e+21], "seebeck_coefficient_microvolt_per_K": {"300 K": [-307, -133, -55, null], "600 K": [-176, -205, -105, null], "900 K": [-123, -160, -148, null]}, "seebeck_coefficient_with_scattering_by_density_of_states_microvolt_per_K": {"300 K": [-257, -93, 16, null], "600 K": [-234, -149, -12, null], "900 K": [-165, -145, -47, null]}, "seebeck_coefficient_by_axis_microvolt_per_K": {"a": {"300 K": [-306, -134, -43, null], "600 K": [-208, -204, -90, null], "900 K": [-150, -171, -134, null]}, "b": {"300 K": [-308, -132, -56, null], "600 K": [-126, -198, -110, null], "900 K": [-68, -124, -154, null]}, "c": {"300 K": [-310, -134, -67, null], "600 K": [-179, -214, -120, null], "900 K": [-144, -179, -160, null]}}, "conductivity_over_relaxation_time_1e18_per_ohm_m_s": {"300 K": [0.12, 1.2, 8.7, null], "600 K": [0.44, 1.1, 8.4, null], "900 K": [1.7, 2.1, 8.1, null]}, "conductivity_over_relaxation_time_by_axis_1e18_per_ohm_m_s": {"a": {"300 K": [0.16, 1.5, 11, null], "600 K": [0.54, 1.5, 9.9, null], "900 K": [2.0, 2.5, 9.2, null]}, "b": {"300 K": [0.099, 0.97, 7.0, null], "600 K": [0.39, 0.95, 6.9, null], "900 K": [1.6, 1.8, 6.8, null]}, "c": {"300 K": [0.1, 1.0, 8.5, null], "600 K": [0.39, 1.0, 8.4, null], "900 K": [1.6, 1.9, 8.2, null]}}, "undoped_seebeck_coefficient_microvolt_per_K": {"300 K": -271, "600 K": -146, "900 K": -118}, "undoped_seebeck_coefficient_with_scattering_by_density_of_states_microvolt_per_K": {"300 K": -489, "600 K": -246, "900 K": -167}, "undoped_seebeck_coefficient_by_axis_microvolt_per_K": {"a": {"300 K": -346, "600 K": -190, "900 K": -146}, "b": {"300 K": -196, "600 K": -85, "900 K": -60}, "c": {"300 K": -242, "600 K": -149, "900 K": -139}}, "undoped_conductivity_over_relaxation_time_1e18_per_ohm_m_s": {"300 K": 0.0086, "600 K": 0.39, "900 K": 1.7}, "undoped_conductivity_over_relaxation_time_by_axis_1e18_per_ohm_m_s": {"a": {"300 K": 0.011, "600 K": 0.48, "900 K": 2.0}, "b": {"300 K": 0.0076, "600 K": 0.35, "900 K": 1.5}, "c": {"300 K": 0.0075, "600 K": 0.35, "900 K": 1.6}}, "undoped_carriers_of_each_sign_per_cm3": {"300 K": 5.7e+16, "600 K": 2.9e+18, "900 K": 1.5e+19}, "fermi_level_above_the_conduction_band_bottom_eV": {"300 K": [-0.02, 0.06, 0.26, null], "600 K": [-0.04, 0.03, 0.24, null], "900 K": [0.0, 0.02, 0.2, null]}, "conductivity_mass_in_electron_masses": {"300 K": [0.24, 0.24, 0.32, null], "600 K": [0.26, 0.27, 0.34, null], "900 K": [0.3, 0.31, 0.35, null]}, "seebeck_mass_in_electron_masses": {"300 K": [0.23, 0.24, 0.4, null], "600 K": [0.26, 0.27, 0.41, null], "900 K": [0.34, 0.34, 0.44, null]}, "highest_power_factor_over_relaxation_time_1e10_W_per_m_K2_s": {"300 K": 3.3, "600 K": 11, "900 K": 22}, "doping_at_that_power_factor_per_cm3": {"300 K": 2e+20, "600 K": 3e+20, "900 K": 3e+20}, "seebeck_coefficient_at_that_power_factor_microvolt_per_K": {"300 K": -46, "600 K": -77, "900 K": -102}, "with_a_coefficient_of_at_least_100_microvolt_per_K": {"highest_power_factor_over_relaxation_time_1e10_W_per_m_K2_s": {"300 K": 2.1, "600 K": 9.9}, "doping_at_that_power_factor_per_cm3": {"300 K": 1e+19, "600 K": 1e+20}, "seebeck_coefficient_at_that_power_factor_microvolt_per_K": {"300 K": -126, "600 K": -100}}, "gap_of_these_bands_eV": 0.29}, "structure": {"cell": {"a": 7.62, "b": 7.738, "c": 10.723}, "sites": [["Bi", "4c", 0.25, 0.25, 0.25], ["Cu", "4e", 0, 0.25, 0.6331], ["Sn", "4a", 0, 0, 0], ["S", "8h", 0, 0.0107, 0.7598], ["S", "8i", 0.239, 0.25, 0.9893]], "relaxed_in": "r²SCAN", "starting_structure": "a calculated one from the Alexandria database"}, "ground_state": {"method": "r²SCAN", "program": "dft", "energy_above_hull_meV_per_atom": 57, "magnetic_order": "none"}, "notes_on_the_results": {"notes": ["The bands are r²SCAN's, corrected by a fit to HSE06's own levels at 36 k-points. Near the edges the fit misses a point that is left out of it by about 8 meV, on average.", "The bands have a gap of 0.29 eV, against an overlap of 0.03 eV in r²SCAN with spin–orbit coupling.", "Within 0.3 eV of their bottom, the conduction bands have minima at Γ (one valley) and at Γ (one valley, 0.23 eV higher).", "If the real crystal has a gap, even HSE06 may leave it too narrow or closed, since the structure was relaxed without one, which can move the bonds that set it.", "The undoped crystal's own electrons and holes change the coefficient by 10 μV/K or more up to 10¹⁹ per cm³ at 600 K and up to 10¹⁹ at 900 K, and the second set's often at heavier doping and lower temperature too. Those values hang on the gap, and on giving electrons and holes the same relaxation time.", "A null Seebeck coefficient at one doping is where the Fermi level would lie over 0.5 eV beyond the gap, which wasn't calculated.", "The highest power factor is sought among the dopings of 10¹⁷ to 10²¹ per cm³ that give the coefficient the carriers' own sign, and leave the Fermi level within 0.5 eV of the gap. At 300 and 600 K its coefficient is under 100 μV/K in size, so the carriers' own conduction of heat would leave a poor thermoelectric.", "The remaining notes are on the crystal's structure and ground state.", "Spin–orbit coupling takes the ground state's density of states at the Fermi level from 0.03 to 0.09 per eV per atom."]}, "run_times": {"this_property": ["r²SCAN+SOC single point with band energies, 10 runs (14 atoms, 192 k-points): from 22 s (bands at 6 k-points) to 2.1 min (bands at 74 k-points) on 16 vCPUs, summing to 8.8 min.", "Gaussian-process model of a hybrid's correction to the bands, 3 runs: 2 to 3 s each on 4 vCPUs (Intel Xeon), summing to 8 s.", "HSE06+SOC single point with band energies, 3 runs (14 atoms, 16 k-points, light settings): from 61 s (bands at 12 k-points) to 81 s (bands at 9 k-points) on 32 vCPUs, summing to 3.5 min.", "BoltzTraP2, band interpolation and Boltzmann transport (14 atoms, 9 bands, 366 irreducible k-points): 15 s on 4 vCPUs (Intel Xeon).", "BoltzTraP2, band interpolation and search for valleys (14 atoms, 9 bands, 366 irreducible k-points): 14 s on 4 vCPUs (Intel Xeon).", "Together these used 4.3 vCPU-hours."]}}